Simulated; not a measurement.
{"formula": "PdAg3Zn4", "space_group": "Pmna", "property": "Bader charges", "method": {"name": "r²SCAN, with Bader's analysis of the density", "program": "our DFT code", "known_error": "In our tests on over 100 crystals, our DFT code's and VASP's mean charges of an element differed by 0.01 e in the median, and by about 0.3 e at most, in perchlorates, where our DFT code's match a calculation with all the electrons."}, "notes": ["Sites are numbered by element in the order of the structure's list, and are given only where an element's atoms differ by 0.05 e or more.", "A Bader charge is not an oxidation state: in a salt it's usually smaller, and in an alloy it also counts how the atoms share the space.", "Our own script averages the atoms' charges, and gives any maximum of the density on a bond between two like atoms of a non-metal or metalloid to those atoms.", "Electrons between the atoms, as in an electride, count as an atom's unless the density has a maximum there."], "values": {"mean_charges_e": {"Pd": -0.45, "Ag": -0.18, "Zn": 0.25}, "charges_of_unlike_sites_e": {"Ag1": -0.13, "Ag2": -0.2, "Zn1": 0.22, "Zn2": 0.19, "Zn3": 0.29}, "mean_basin_volumes_Å3": {"Pd": 17.4, "Ag": 17.0, "Zn": 13.5}}, "structure": {"cell": {"a": 7.997, "b": 5.629, "c": 5.443}, "sites": [["Pd", "2a", 0, 0, 0], ["Ag", "2d", 0, 0.5, 0], ["Ag", "4g", 0.25, 0.2582, 0.25], ["Zn", "2b", 0.5, 0, 0], ["Zn", "2c", 0.5, 0.5, 0], ["Zn", "4g", 0.25, 0.7687, 0.25]], "relaxed_in": "r²SCAN", "starting_structure": "a calculated one from the Alexandria database"}, "ground_state": {"method": "r²SCAN", "program": "our DFT code", "energy_above_hull_meV_per_atom": 79, "magnetic_order": "none"}, "run_times": {"this_property": ["Our DFT code, r²SCAN single point with Bader charges (16 atoms, 392 k-points): 27 s on 16 vCPUs (Intel Xeon)."]}}